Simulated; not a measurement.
{"formula": "Na2BeF4", "space_group": "P2_1/c", "property": "phonon spectrum", "method": {"name": "harmonic phonons by finite displacements in r²SCAN", "program": "The DFT code for the forces and phonopy 4.13 for the interpolation, with our own scripts for the force constants and sums", "known_error": "In our tests of r²SCAN on insulators without moments, the highest optical frequency at Γ, without any longitudinal shift, was typically 1.3% from the measured one (91 crystals) and the entropy at 298 K 1.2% (62), with nine in ten within about 6 and 4%, but one soft polar mode was 30% too low."}, "notes": ["The force constants are from frozen waves at 8 distinct wavevectors, on a superlattice that is at least 11 Å across.", "The LO–TO splitting is from Born charges and ε∞ found by perturbation theory with r²SCAN.", "The optical frequencies at Γ are without the shift of the longitudinal modes.", "The sums over the modes are given whether or not the crystal survives to each temperature, and leave out anharmonicity and thermal expansion.", "An instability between the calculated wavevectors could be missed, as could a weak one to a uniform strain.", "The Debye temperature is that of a Debye spectrum with the same mean frequency, and can lie far from the usual one, which rests on the sound waves.", "The dispersion's lines are in the reciprocal axes of the conventional cell, and run from Γ up to the wave that doubles the primitive cell. A point with * is interpolated, which is least sure for the lowest branches, and can make a real mode imaginary. At ζ = 0 the longitudinal modes have their shift for that direction.", "Wavevectors q are in the reciprocal axes of the conventional cell.", "The remaining notes are on the crystal's structure and ground state.", "The gap of a halide in r²SCAN is typically 25 to 35% too narrow, by our tests."], "values": {"has_imaginary_modes": false, "highest_frequency_cm-1": 946, "optical_frequencies_at_gamma_cm-1": [81, 91, 96, 96, 98, 99, 100, 108, 115, 116, 128, 133, 144, 144, 146, 148, 151, 156, 160, 164, 166, 171, 174, 184, 190, 190, 193, 194, 198, 203, 206, 208, 209, 215, 217, 220, 221, 222, 228, 229, 231, 241, 243, 255, 256, 272, 280, 285, 291, 295, 298, 307, 319, 376, 379, 381, 394, 395, 397, 402, 403, 405, 409, 413, 414, 568, 568, 570, 571, 775, 784, 787, 802, 831, 834, 843, 856, 868, 870, 915, 917], "highest_longitudinal_frequency_at_gamma_cm-1": 946, "frequencies_at_zone_boundary_cm-1": {"q = (0, 1/2, 0)": [53, 53, 62, 62, 91, 91, 100, 100, 102, 102, 117, 117, 120, 120, 128, 128, 142, 142, 151, 151, 153, 153, 169, 169, 170, 170, 176, 176, 185, 185, 191, 191, 206, 206, 214, 214, 218, 218, 224, 224, 230, 230, 240, 240, 252, 252, 267, 267, 280, 280, 286, 286, 300, 300, 315, 315, 382, 382, 390, 390, 395, 395, 400, 400, 405, 405, 417, 417, 569, 569, 570, 570, 781, 781, 795, 795, 838, 838, 860, 860, 889, 889, 923, 923], "q = (0, 0, 1/2)": [56, 56, 62, 62, 89, 89, 94, 94, 104, 104, 106, 106, 119, 119, 124, 124, 134, 134, 153, 153, 158, 158, 165, 165, 174, 174, 185, 185, 192, 192, 204, 204, 208, 208, 210, 210, 218, 218, 225, 225, 228, 228, 239, 239, 249, 249, 269, 269, 278, 278, 289, 289, 302, 302, 304, 304, 378, 378, 390, 390, 398, 398, 402, 402, 407, 407, 413, 413, 568, 568, 571, 571, 780, 780, 795, 795, 834, 834, 857, 857, 876, 876, 940, 940], "q = (0, 1/2, 1/2)": [60, 60, 76, 76, 78, 78, 87, 87, 100, 100, 110, 110, 120, 120, 129, 129, 140, 140, 146, 146, 161, 161, 167, 167, 174, 174, 178, 178, 190, 190, 196, 196, 209, 209, 211, 211, 222, 222, 226, 226, 240, 240, 244, 244, 254, 254, 255, 255, 281, 281, 287, 287, 295, 295, 302, 302, 382, 382, 395, 395, 395, 395, 403, 403, 404, 404, 417, 417, 569, 569, 570, 570, 787, 787, 788, 788, 843, 843, 852, 852, 875, 875, 936, 936], "q = (1/2, 0, 0)": [64, 75, 80, 81, 93, 99, 102, 102, 107, 119, 120, 121, 127, 131, 132, 133, 139, 141, 146, 148, 156, 157, 157, 163, 169, 170, 171, 178, 182, 196, 196, 201, 201, 203, 206, 211, 212, 222, 226, 226, 229, 236, 238, 244, 246, 249, 250, 252, 267, 285, 292, 297, 298, 301, 303, 308, 385, 388, 390, 393, 394, 394, 398, 399, 405, 406, 409, 422, 564, 568, 571, 571, 795, 801, 806, 819, 838, 850, 851, 853, 875, 884, 886, 917], "q = (1/2, 1/2, 0)": [72, 72, 72, 72, 85, 85, 97, 97, 112, 112, 119, 119, 128, 128, 135, 135, 145, 145, 147, 147, 157, 157, 162, 162, 174, 174, 180, 180, 181, 181, 205, 205, 207, 207, 215, 215, 222, 222, 226, 226, 231, 231, 235, 235, 242, 242, 250, 250, 276, 276, 292, 292, 296, 296, 305, 305, 387, 387, 394, 394, 396, 396, 399, 399, 408, 408, 416, 416, 567, 567, 571, 571, 788, 788, 811, 811, 831, 831, 856, 856, 889, 889, 905, 905], "q = (1/2, 1/2, 1/2)": [72, 72, 90, 90, 91, 91, 98, 98, 108, 108, 120, 120, 131, 131, 137, 137, 140, 140, 148, 148, 152, 152, 157, 157, 171, 171, 180, 180, 184, 184, 193, 193, 207, 207, 212, 212, 220, 220, 223, 223, 229, 229, 238, 238, 248, 248, 259, 259, 284, 284, 291, 291, 292, 292, 302, 302, 389, 389, 390, 390, 397, 397, 402, 402, 405, 405, 413, 413, 567, 567, 570, 570, 790, 790, 814, 814, 841, 841, 872, 872, 884, 884, 885, 885], "q = (1/2, 0, 1/2)": [74, 74, 79, 79, 87, 87, 100, 100, 102, 102, 123, 123, 134, 134, 141, 141, 146, 146, 146, 146, 154, 154, 163, 163, 170, 170, 183, 183, 186, 186, 195, 195, 203, 203, 207, 207, 215, 215, 225, 225, 231, 231, 237, 237, 244, 244, 258, 258, 282, 282, 291, 291, 298, 298, 306, 306, 382, 382, 393, 393, 397, 397, 398, 398, 409, 409, 412, 412, 566, 566, 571, 571, 803, 803, 821, 821, 834, 834, 860, 860, 883, 883, 891, 891]}, "dispersion_cm-1": {"(ζ, 0, 0)": {"ζ = 0": [0, 0, 0, 81, 91, 96, 98, 99, 100, 100, 108, 115, 116, 128, 133, 144, 145, 146, 148, 151, 156, 160, 164, 166, 174, 175, 184, 190, 190, 193, 194, 198, 204, 206, 209, 215, 215, 217, 220, 221, 222, 228, 231, 239, 241, 243, 255, 272, 280, 283, 291, 295, 298, 306, 307, 323, 376, 381, 381, 394, 395, 397, 402, 403, 405, 409, 413, 414, 568, 568, 571, 571, 784, 787, 802, 827, 834, 843, 846, 856, 868, 896, 915, 917], "ζ = 1/4*": [46, 48, 78, 82, 92, 93, 97, 105, 107, 112, 118, 118, 123, 126, 134, 135, 141, 141, 145, 148, 150, 158, 159, 160, 165, 170, 174, 185, 186, 194, 196, 198, 203, 204, 209, 211, 218, 220, 224, 228, 230, 233, 235, 238, 245, 251, 251, 272, 280, 283, 287, 292, 295, 304, 307, 309, 382, 383, 387, 393, 394, 395, 400, 401, 406, 409, 410, 418, 566, 568, 571, 571, 790, 798, 802, 827, 831, 836, 851, 865, 870, 893, 894, 918], "ζ = 1/2": [64, 75, 80, 81, 93, 99, 102, 102, 107, 119, 120, 121, 127, 131, 132, 133, 139, 141, 146, 148, 156, 157, 157, 163, 169, 170, 171, 178, 182, 196, 196, 201, 201, 203, 206, 211, 212, 222, 226, 226, 229, 236, 238, 244, 246, 249, 250, 252, 267, 285, 292, 297, 298, 301, 303, 308, 385, 388, 390, 393, 394, 394, 398, 399, 405, 406, 409, 422, 564, 568, 571, 571, 795, 801, 806, 819, 838, 850, 851, 853, 875, 884, 886, 917]}, "(0, ζ, 0)": {"ζ = 0": [0, 0, 0, 81, 92, 96, 96, 98, 99, 104, 108, 115, 116, 128, 133, 144, 146, 146, 148, 151, 156, 160, 164, 166, 171, 174, 184, 190, 190, 193, 194, 198, 203, 206, 209, 214, 217, 220, 220, 221, 228, 229, 231, 231, 243, 255, 256, 272, 280, 285, 286, 291, 298, 307, 314, 319, 376, 379, 381, 394, 397, 397, 402, 403, 408, 409, 413, 414, 568, 568, 571, 571, 775, 787, 787, 802, 831, 843, 856, 868, 870, 904, 917, 928], "ζ = 1/4*": [29, 32, 50, 77, 85, 90, 94, 97, 102, 107, 108, 117, 124, 126, 132, 142, 142, 144, 149, 151, 152, 156, 162, 167, 172, 174, 180, 181, 187, 191, 193, 196, 200, 210, 211, 214, 216, 218, 222, 224, 226, 230, 236, 241, 246, 254, 256, 275, 278, 282, 284, 290, 300, 304, 313, 318, 378, 381, 385, 392, 396, 397, 400, 401, 406, 406, 415, 416, 568, 569, 570, 571, 777, 785, 789, 800, 833, 841, 857, 864, 877, 900, 919, 927], "ζ = 1/2": [53, 53, 62, 62, 91, 91, 100, 100, 102, 102, 117, 117, 120, 120, 128, 128, 142, 142, 151, 151, 153, 153, 169, 169, 170, 170, 176, 176, 185, 185, 191, 191, 206, 206, 214, 214, 218, 218, 224, 224, 230, 230, 240, 240, 252, 252, 267, 267, 280, 280, 286, 286, 300, 300, 315, 315, 382, 382, 390, 390, 395, 395, 400, 400, 405, 405, 417, 417, 569, 569, 570, 570, 781, 781, 795, 795, 838, 838, 860, 860, 889, 889, 923, 923]}, "(0, 0, ζ)": {"ζ = 0": [0, 0, 0, 81, 91, 96, 98, 98, 99, 100, 108, 116, 116, 128, 133, 144, 145, 146, 148, 151, 156, 161, 164, 166, 174, 181, 184, 190, 190, 193, 194, 198, 204, 206, 209, 215, 217, 218, 221, 222, 226, 228, 231, 241, 243, 254, 255, 272, 273, 280, 291, 295, 298, 304, 307, 320, 376, 379, 381, 395, 396, 397, 402, 403, 405, 410, 413, 414, 568, 568, 571, 571, 778, 784, 787, 802, 834, 834, 843, 856, 868, 915, 917, 946], "ζ = 1/4*": [30, 31, 49, 82, 83, 85, 94, 95, 104, 106, 111, 112, 115, 123, 130, 133, 139, 140, 150, 152, 158, 162, 164, 168, 173, 173, 183, 187, 190, 197, 199, 201, 205, 206, 211, 214, 215, 219, 220, 222, 226, 234, 240, 240, 244, 252, 256, 273, 273, 280, 290, 296, 296, 302, 306, 313, 376, 379, 385, 393, 397, 398, 402, 402, 406, 409, 413, 413, 568, 568, 571, 571, 778, 783, 790, 800, 833, 835, 847, 862, 865, 896, 931, 945], "ζ = 1/2": [56, 56, 62, 62, 89, 89, 94, 94, 104, 104, 106, 106, 119, 119, 124, 124, 134, 134, 153, 153, 158, 158, 165, 165, 174, 174, 185, 185, 192, 192, 204, 204, 208, 208, 210, 210, 218, 218, 225, 225, 228, 228, 239, 239, 249, 249, 269, 269, 278, 278, 289, 289, 302, 302, 304, 304, 378, 378, 390, 390, 398, 398, 402, 402, 407, 407, 413, 413, 568, 568, 571, 571, 780, 780, 795, 795, 834, 834, 857, 857, 876, 876, 940, 940]}}, "density_of_states": {"bin_width_cm-1": 50, "percent_of_modes": [1, 8, 14, 15, 16, 9, 3, 8, 6, 0, 0, 5, 0, 0, 0, 3, 4, 5, 2]}, "mean_frequency_cm-1": 328, "mean_frequency_by_element_cm-1": {"Na": 195, "Be": 736, "F": 292}, "debye_temperature_of_the_mean_frequency_K": 629, "widest_gap_cm-1": 203, "branch_groups": [{"branches": 56, "range_cm-1": [0, 324], "kinetic_energy_percent": {"F": 55, "Na": 42}}, {"branches": 12, "range_cm-1": [376, 422], "kinetic_energy_percent": {"F": 91}}, {"branches": 4, "range_cm-1": [564, 572], "kinetic_energy_percent": {"F": 99}}, {"branches": 12, "range_cm-1": [775, 946], "kinetic_energy_percent": {"Be": 82, "F": 18}}], "zero_point_energy_meV_per_atom": 61.0, "vibrational_free_energy_meV_per_atom": {"50 K": 61, "100 K": 59, "200 K": 47, "298 K": 27, "600 K": -70, "1000 K": -256}, "vibrational_entropy_J_per_K_mol_atoms": {"50 K": 1.6, "100 K": 6.3, "200 K": 15.6, "298 K": 23.0, "600 K": 38.2, "1000 K": 50.3}, "isochoric_heat_capacity_J_per_K_mol_atoms": {"50 K": 3.8, "100 K": 10.1, "200 K": 16.7, "298 K": 19.8, "600 K": 23.2, "1000 K": 24.3}, "isochoric_specific_heat_at_298_K_J_per_g_K": 1.06, "mean_on_site_force_constant_N_per_m": {"Na": 58, "Be": 320, "F": 134}, "rms_displacement_along_one_axis_at_298_K_Å": {"Na": 0.124, "Be": 0.11, "F": 0.13}, "rms_displacement_along_one_axis_at_0_K_Å": {"Na": 0.066, "Be": 0.063, "F": 0.068}, "rms_displacement_by_axis_at_298_K_Å": {"Na": {"a": 0.117, "b": 0.124, "c": 0.124}, "Be": {"a": 0.108, "b": 0.108, "c": 0.11}, "F": {"a": 0.127, "b": 0.128, "c": 0.131}}}, "structure": {"cell": {"a": 5.533, "b": 7.926, "c": 8.773, "beta": 118.44}, "sites": [["Na", "4e", 0.0865, 0.1562, 0.3735], ["Na", "4e", 0.3531, 0.0137, 0.1338], ["Be", "4e", 0.2544, 0.6952, 0.9621], ["F", "4e", 0.0154, 0.6821, 0.433], ["F", "4e", 0.1743, 0.6067, 0.7896], ["F", "4e", 0.2876, 0.5644, 0.1015], ["F", "4e", 0.4818, 0.1957, 0.9777]], "relaxed_in": "r²SCAN", "starting_structure": "a measured one from the Crystallography Open Database"}, "ground_state": {"method": "r²SCAN", "program": "dft", "energy_above_hull_meV_per_atom": 0, "magnetic_order": "none"}, "notes_on_the_results": {"notes": ["The zone's boundary is listed only where a wave doubles the cell. The softest mode there has 60% of its kinetic energy on F and 33% on Na."]}, "run_times": {"this_property": ["r²SCAN single point (28 atoms, 32 k-points): 17 s on 4 vCPUs (AMD EPYC).", "r²SCAN single point, 189 runs: from 4 s (28 atoms, 32 k-points) to 27 s (56 atoms, 16 k-points) on 16 vCPUs (AMD EPYC), summing to 46 min.", "r²SCAN DFPT permittivity and Born charges with their ground state (28 atoms, 36 k-points, further k-points of its own for the field's response): 18 s on 16 vCPUs (AMD EPYC).", "phonopy, phonon spectrum and thermal properties from given force constants (28 atoms): 8 s on 4 vCPUs (AMD EPYC).", "phonopy, phonon density of states from given force constants (28 atoms): 4 s on 4 vCPUs (AMD EPYC).", "phonopy, phonon dispersion from given force constants (28 atoms): 2 s on 4 vCPUs (AMD EPYC).", "Together these used 12 vCPU-hours."]}}